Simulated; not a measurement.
{"formula": "ZrTiAl2", "space_group": "P4/mmm", "property": "optical response and colour of a metal", "method": {"name": "r²SCAN", "program": "dft", "known_error": "In our tests on 21 metals, its reflectance near 633 nm missed the measured one by 4 percentage points in the median, but by 19 to 28 in copper, TiN and AuAl₂, and in an earlier test by 38 in VN."}, "notes": ["The spectrum is that of independent particles, without local fields or spin–orbit coupling. The free electrons' damping isn't calculated, but taken as 0.1 eV. The transitions between bands are smeared by 0.1 eV, and their lifetimes, which would smooth peaks and dips, are left out.", "A reflectance is a flat surface's at normal incidence, and the colour is that of its mirror reflection in daylight. They and ε are means over polarisations. The film is free-standing and has that mean ε, and the sunlight is AM1.5G. The sphere is far smaller than the wavelength, and a value for a range is a mean over photon energy.", "These are the figures of the magnetic order that is given, and can change much with that order. The plasma energy and colour can be far off if the moments are false.", "The lowest plasmon is taken as the first energy at which ε₁ rises through zero with an ε₂ under 2, or under 5 if that zero is sharp. The strongest peak of energy loss can lie far higher. Over 8 eV ε₁ often grazes zero, so the plasmon can be many eV wide, and another zero could have counted. Its energy hasn't been tested against measurement."], "caution": "The crystal's structure or ground state is in some doubt; see the notes after the results.", "values": {"unscreened_plasma_energy_of_free_electrons_eV": 4.81, "least_unscreened_plasma_energy_over_polarisations_eV": 4.06, "polarisation_of_plasmon_and_onset": "across c", "lowest_plasmon_eV": 16.63, "interband_onset_eV": null, "reflectance_percent": {"450 nm": 48, "550 nm": 47, "633 nm": 51, "650 nm": 51}, "permittivity_at_633_nm": {"ε1": 0.07, "ε2": 17}, "interband_ε2": {"0.5 eV": 49, "0.75 eV": 41, "1 eV": 24, "1.25 eV": 20, "1.5 eV": 18, "2 eV": 16, "3 eV": 14, "5 eV": 11}, "colour_CIELAB": {"L*": 75, "a*": 2, "b*": 1, "C*": 2}, "sunlight_absorbed_by_an_opaque_piece_percent": 43, "daylight_through_a_10_nm_film_percent": 29, "width_of_hyperbolic_range_eV": 0.0, "absorption_of_a_small_sphere_in_water_um2_per_um3": {"400 to 700 nm": 16, "700 to 1350 nm": 6.8}, "mean_interband_ε2_from_800_to_2500_nm": 29}, "structure": {"cell": {"a": 2.939, "c": 8.174}, "sites": [["Zr", "1a", 0, 0, 0], ["Ti", "1b", 0, 0, 0.5], ["Al", "2h", 0.5, 0.5, 0.264]], "relaxed_in": "r²SCAN", "starting_structure": "a calculated one from the Alexandria database"}, "ground_state": {"method": "r²SCAN", "program": "dft", "energy_above_hull_meV_per_atom": 58, "magnetic_order": "ferromagnetic", "kind_of_order_is_decided_in_this_method": false}, "notes_on_the_results": {"notes": ["The free electrons' plasma energy is 4.81 eV (5.1 across c and 4.1 along c). The plasmon is given for light polarised across c, where the crystal conducts best. That polarisation's ε₁ first rises through zero at 2.05 eV, but with an ε₂ of 16 that is too damped to count as a plasmon. The lowest zero that is sharp, or has little loss, is the plasmon at 16.63 eV.", "For light polarised across c, the ε₂ of the transitions between bands is already over 1 at 0.3 eV, the lowest energy that is looked at, so no onset is given. A clear window, in which it stays under 1 just above the plasmon, is looked for only where the plasmon lies under 5 eV.", "At 633 nm, by axis, ε is −0.30 + 17i across c and 0.81 + 16i along c. Depending on the polarisation, it reflects 51% across c and 49% along c, a contrast of 2 points.", "The absorption of a small sphere of it in water has no strong, clear peak between 0.5 and 5 eV, but rises to 42 μm² per μm³ by 5 eV. The sphere's plasmon needs ε₁ near −3.5 and a small ε₂.", "From 3.66 eV to 4.26 eV, ε₁ is negative for one polarisation and positive for another, and that is the widest of several such stretches. But to count as hyperbolic it has to be larger in size than ε₂ in both, and no such range is 0.05 eV wide. Within that stretch it comes nearest at 3.85 eV, where ε is −1.1 + 12i across c and 0.57 + 10i along c.", "The remaining notes are on the crystal's structure and ground state.", "Another structure of this formula, one from Alexandria in space group P4/mmm too but with its atoms arranged differently, lies 28 meV per atom below the crystal.", "The magnetic order is undecided, since the lowest states are too close to rank with confidence. DFT often gives a metal weak moments that the real one lacks, so this one's may not be real."]}, "run_times": {"this_property": ["r²SCAN single point with independent-particle optics (4 atoms, 3,072 k-points, 1,536-point k-mesh for the optics, 49 bands, k·p interpolation between the k-points, spin-polarised): 86 s on 4 vCPUs (Intel Xeon)."]}}